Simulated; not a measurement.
{"formula": "BaAl2TiO6", "space_group": "C2/c", "property": "orbital make-up of the electronic states", "method": {"name": "r²SCAN, with Löwdin's projections of the states", "program": "our DFT code", "known_error": "In our tests on 61 crystals, our DFT code and VASP agreed within 0.05 eV on a centre and 1 point on a share nine times in ten, but another choice of orbitals often changes a share by 10 to 60% of itself, and typically moves a centre by 0.1 eV, or by 0.3 for an early metal's d and 0.7 for a metal's p."}, "notes": ["Our DFT code projects the states on free atoms' orbitals, made orthogonal by Löwdin's method, and our own script averages over energy, so counts and shares are approximate.", "A shell's centre is the mean energy of the middle 80% of its filled states, over all its element's atoms, and its marks are the means around their 10% and 90% points. Its count includes its share of the bonds, so a formally empty shell has one too.", "What a shell has below the lowest energy that is counted, as in the 2s bands of N, O and F, is left out, so its count can be short.", "Energies are from the valence-band top, and states are counted down to −12 eV, or −17 for Ba 5p. A shell may have gaps between its marks, so its centre is a mean and needn't be a level. Weight in a distant band can pull a mark far out, and the centre too.", "The shares of the highest filled and the lowest empty state are means over any states that are degenerate with them. Those within 0.3 eV can differ, since a flatter band nearby can outweigh that state.", "The rest of the states lies in shells that aren't named, such as most elements' outer s, or in no orbital, as between the atoms. Most metals' empty p shells aren't projected on, so their neighbours' counts and shares take in part of that weight.", "The empty d shell of Ba is projected on for the shares, and not for the counts.", "The d shell of Ba is wide enough to take in part of the neighbours' states, so its weight in the filled states can be too high.", "These states are calculated without spin–orbit coupling, which would split Ba 5p.", "The remaining notes are on the crystal's structure and ground state.", "In a wide-gap oxide of Ti, V, Nb, Ta, Mo or W, the gap in r²SCAN is typically 0 to 15% below the measured edge of absorption, by our tests."], "structure": {"cell": {"a": 8.602, "b": 11.494, "c": 6.236, "beta": 114.41}, "sites": [["Ba", "4e", 0, 0.1068, 0.25], ["Al", "8f", 0.122, 0.4285, 0.1552], ["Ti", "4e", 0, 0.7935, 0.25], ["O", "8f", 0.0772, 0.2829, 0.0277], ["O", "8f", 0.1206, 0.4598, 0.447], ["O", "8f", 0.1457, 0.0987, 0.7201]], "relaxed_in": "r²SCAN", "starting_structure": "a calculated one from the Alexandria database"}, "values": {"filled_shells": {"Ba 5p": {"electrons_per_atom": 5.9, "centre_eV": -10.3, "lower_mark_eV": -10.5, "upper_mark_eV": -8.9}, "Al 3p": {"electrons_per_atom": 0.7, "centre_eV": -3.25, "lower_mark_eV": -4.5, "upper_mark_eV": -1.5}, "Ti 3d": {"electrons_per_atom": 2.1, "centre_eV": -2.68, "lower_mark_eV": -4.2, "upper_mark_eV": -1.1}, "O 2p": {"electrons_per_atom": 5.1, "centre_eV": -2.06, "lower_mark_eV": -4.3, "upper_mark_eV": -0.4}}, "shares_within_0.3_eV_of_the_valence_band_top_percent": {"O 2p": 95, "Ba 5d": 1, "Ti 3d": 1, "Al 3p": 1, "the rest": 2}, "shares_within_0.3_eV_of_the_conduction_band_bottom_percent": {"Ti 3d": 77, "O 2p": 14, "Ba 5d": 4, "Al 3p": 1, "the rest": 4}, "shares_of_the_highest_filled_state_percent": {"O 2p": 96, "Al 3p": 1, "Ti 3d": 1, "the rest": 2}, "shares_of_the_lowest_empty_state_percent": {"Ti 3d": 73, "O 2p": 14, "Ba 5d": 8, "Al 3p": 1, "the rest": 5}}, "ground_state": {"method": "r²SCAN", "program": "our DFT code", "energy_above_hull_meV_per_atom": 114, "magnetic_order": "none"}, "notes_on_the_results": {"notes": ["The highest energy at which Ba 5p holds most of the states is −10.06 eV, and the next band begins 4.50 eV above that."]}, "run_times": {"this_property": ["Our DFT code, r²SCAN single point with density of states, 2 runs (20 atoms, 80 k-points, 810-point k-mesh for the density of states): 30 to 31 s each on 16 vCPUs (AMD EPYC).", "Of these, the runs added for the analysis of the shells (methods run: r²SCAN) used 8.0 vCPU-minutes.", "Of these, the runs added for the analysis of the band edges (methods run: r²SCAN) used 8.3 vCPU-minutes.", "A calculation may also rest on runs that weren't added for it."]}}